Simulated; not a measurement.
{"material": "amorphous Zr₀.₉Sr₀.₁O₁.₉ on 4H-SiC", "family": "amorphous insulators on GaN and silicon carbide", "design": {"channel": "4H-SiC", "host": "Zr", "guest": "Sr", "share": 0.1, "nitrogen": 0}, "what": "one periodic stack of amorphous Zr₀.₉Sr₀.₁O₁.₉ and 4H-SiC(0001), with two interfaces", "formula": "Sr3Zr29C120H24O73Si120", "method": "Quenched from the melt with the learned potential PET-MAD, and partly relaxed in r²SCAN with the channel's inner planes held. The barriers use this stack's line-up, HSE06 edges for the channel, and dielectric-dependent PBE0 edges for the vibrating glass. The channel is two mirrored halves, whose backs are capped with hydrogen and face each other across a gap.", "check_against_measurements": {"summary": "Barriers for holes were compared with 18 photoemission values from three groups, mostly of simple oxides on GaN. A change of insulator within one group's values was 0.63 eV off, against 1.03 eV for predicting no change, but among the metal oxides alone it was hardly better than predicting no change. Barriers for electrons failed the same check (1.6 eV off, no better than no change), and oxynitrides, the interface's own dipole and the other properties are unchecked.", "properties": {"barrier for holes": {"bar": "missed, with an error in a change of 0.63 eV, where 0.5 was allowed and predicting no change gives 1.03", "least_change_taken_as_resolved": "0.65 eV"}}, "failed": {"barrier for electrons": "an error in a change of 1.63 eV, against a bar of 0.50 and 1.60 for predicting no change"}}, "known_limit": "Against 12 measured cases on GaN and SiC, ten of this method's conduction edges were within about 0.8 eV, as often high as low. MgO's was about 3 eV too low, and that of an oxide of Al and Ti 1.5 eV too high. So a change in the barrier for electrons between insulators was no better than predicting none.", "caveats": ["By our own rule, a cell is partly crystallised if its cations' strongest Bragg peak is over half a perfect crystal's. Glassy ones have 0.15 to 0.4 of it, and some lie between.", "The hybrid's gaps of these glasses can miss those of real films by about 2 eV either way. Silica's is 9.9 eV against a measured 8.9 (Afanas'ev and Stesmans, 2000), and MgO's barriers on GaN are 2.3 eV for holes and 0.1 for electrons, against a measured 1.2 and 2.8 (Supardan and colleagues, 2019)."], "quench_ps": 13.8, "partly_crystallised": false, "strongest_bragg_peak_of_the_cations": 0.215, "barriers_ev": {"electrons": 0.066, "holes": 2.37}, "r2scan_gap_at_one_k_point_ev": 2.356, "largest_force_left_ev_angstrom": 0.123, "structure_from_learned_potential": {"lattice_angstrom": [[9.228, 5.328, 0.0], [-9.228, 5.328, 0.0], [0.0, 0.0, 44.12]], "sites_fractional": [["Si", 0.9944, 0.4964, 0.6216], ["Si", 0.1672, 0.8365, 0.6237], ["Si", 0.0017, 0.0029, 0.6213], ["Si", 0.1694, 0.3428, 0.6198], ["Si", 0.3455, 0.6768, 0.6233], ["Si", 0.3354, 0.1701, 0.6218], ["Si", 0.5037, 0.5053, 0.6218], ["Si", 0.6726, 0.8383, 0.6212], ["Si", 0.5035, 0.0071, 0.6218], ["Si", 0.6667, 0.3399, 0.6207], ["Si", 0.8373, 0.6701, 0.6203], ["Si", 0.8358, 0.1702, 0.6204], ["C", 0.1689, 0.6684, 0.61], ["C", 0.3339, 0.0018, 0.6081], ["C", 0.1689, 0.1712, 0.6076], ["C", 0.3388, 0.5081, 0.6073], ["C", 0.5061, 0.8415, 0.6072], ["C", 0.4994, 0.3363, 0.6071], ["C", 0.6698, 0.6705, 0.607], ["C", 0.8371, 0.0037, 0.6068], ["C", 0.668, 0.1719, 0.6071], ["C", 0.8336, 0.5027, 0.6061], ["C", 0.0043, 0.8378, 0.607], ["C", 0.0009, 0.3361, 0.6058], ["Si", 0.1671, 0.6671, 0.5654], ["Si", 0.3331, 0.9999, 0.5647], ["Si", 0.167, 0.1672, 0.5644], ["Si", 0.3345, 0.5019, 0.5644], ["Si", 0.5009, 0.8347, 0.5644], ["Si", 0.4996, 0.3337, 0.5642], ["Si", 0.6669, 0.6672, 0.5642], ["Si", 0.834, 0.0004, 0.5641], ["Si", 0.6666, 0.1674, 0.5642], ["Si", 0.8332, 0.5002, 0.5638], ["Si", 0.0011, 0.8342, 0.5643], ["Si", 0.9999, 0.3338, 0.5637], ["C", 0.1667, 0.5, 0.5499], ["C", 0.3333, 0.8333, 0.5499], ["C", 0.1667, 1.0, 0.5499], ["C", 0.3333, 0.3333, 0.5499], ["C", 0.5, 0.6667, 0.5499], ["C", 0.5, 0.1667, 0.5499], ["C", 0.6667, 0.5, 0.5499], ["C", 0.8333, 0.8333, 0.5499], ["C", 0.6667, 1.0, 0.5499], ["C", 0.8333, 0.3333, 0.5499], ["C", 0.0, 0.6667, 0.5499], ["C", 0.0, 0.1667, 0.5499], ["Si", 0.1667, 0.5, 0.507], ["Si", 0.3333, 0.8333, 0.507], ["Si", 0.1667, 1.0, 0.507], ["Si", 0.3333, 0.3333, 0.507], ["Si", 0.5, 0.6667, 0.507], ["Si", 0.5, 0.1667, 0.507], ["Si", 0.6667, 0.5, 0.507], ["Si", 0.8333, 0.8333, 0.507], ["Si", 0.6667, 1.0, 0.507], ["Si", 0.8333, 0.3333, 0.507], ["Si", 0.0, 0.6667, 0.507], ["Si", 0.0, 0.1667, 0.507], ["C", 0.1667, 0.6667, 0.4927], ["C", 0.3333, 0.0, 0.4927], ["C", 0.1667, 0.1667, 0.4927], ["C", 0.3333, 0.5, 0.4927], ["C", 0.5, 0.8333, 0.4927], ["C", 0.5, 0.3333, 0.4927], ["C", 0.6667, 0.6667, 0.4927], ["C", 0.8333, 0.0, 0.4927], ["C", 0.6667, 0.1667, 0.4927], ["C", 0.8333, 0.5, 0.4927], ["C", 0.0, 0.8333, 0.4927], ["C", 0.0, 0.3333, 0.4927], ["Si", 0.1667, 0.6667, 0.4499], ["Si", 0.3333, 0.0, 0.4499], ["Si", 0.1667, 0.1667, 0.4499], ["Si", 0.3333, 0.5, 0.4499], ["Si", 0.5, 0.8333, 0.4499], ["Si", 0.5, 0.3333, 0.4499], ["Si", 0.6667, 0.6667, 0.4499], ["Si", 0.8333, 0.0, 0.4499], ["Si", 0.6667, 0.1667, 0.4499], ["Si", 0.8333, 0.5, 0.4499], ["Si", 0.0, 0.8333, 0.4499], ["Si", 0.0, 0.3333, 0.4499], ["C", 1.0, 0.5, 0.4358], ["C", 0.1667, 0.8333, 0.4358], ["C", 0.0, 0.0, 0.4358], ["C", 0.1667, 0.3333, 0.4358], ["C", 0.3333, 0.6667, 0.4358], ["C", 0.3333, 0.1667, 0.4358], ["C", 0.5, 0.5, 0.4358], ["C", 0.6667, 0.8333, 0.4358], ["C", 0.5, 1.0, 0.4358], ["C", 0.6667, 0.3333, 0.4358], ["C", 0.8333, 0.6667, 0.4358], ["C", 0.8333, 0.1667, 0.4358], ["Si", 1.0, 0.5, 0.3929], ["Si", 0.1667, 0.8333, 0.3929], ["Si", 0.0, 0.0, 0.3929], ["Si", 0.1667, 0.3333, 0.3929], ["Si", 0.3333, 0.6667, 0.3929], ["Si", 0.3333, 0.1667, 0.3929], ["Si", 0.5, 0.5, 0.3929], ["Si", 0.6667, 0.8333, 0.3929], ["Si", 0.5, 1.0, 0.3929], ["Si", 0.6667, 0.3333, 0.3929], ["Si", 0.8333, 0.6667, 0.3929], ["Si", 0.8333, 0.1667, 0.3929], ["C", 0.1667, 0.6667, 0.3786], ["C", 0.3333, 0.0, 0.3786], ["C", 0.1667, 0.1667, 0.3786], ["C", 0.3333, 0.5, 0.3786], ["C", 0.5, 0.8333, 0.3786], ["C", 0.5, 0.3333, 0.3786], ["C", 0.6667, 0.6667, 0.3786], ["C", 0.8333, 0.0, 0.3786], ["C", 0.6667, 0.1667, 0.3786], ["C", 0.8333, 0.5, 0.3786], ["C", 0.0, 0.8333, 0.3786], ["C", 0.0, 0.3333, 0.3786], ["H", 0.1667, 0.6667, 0.3543], ["H", 0.3333, 0.0, 0.3543], ["H", 0.1667, 0.1667, 0.3543], ["H", 0.3333, 0.5, 0.3543], ["H", 0.5, 0.8333, 0.3543], ["H", 0.5, 0.3333, 0.3543], ["H", 0.6667, 0.6667, 0.3543], ["H", 0.8333, 0.0, 0.3543], ["H", 0.6667, 0.1667, 0.3543], ["H", 0.8333, 0.5, 0.3543], ["H", 0.0, 0.8333, 0.3543], ["H", 0.0, 0.3333, 0.3543], ["Si", 0.9979, 0.4989, 0.0004], ["Si", 0.1656, 0.8319, 0.9986], ["Si", 0.0004, 0.0066, 0.9997], ["Si", 0.1674, 0.3351, 0.001], ["Si", 0.3329, 0.6702, 0.9992], ["Si", 0.3315, 0.1677, 0.0005], ["Si", 0.5002, 0.5043, 0.0013], ["Si", 0.6677, 0.8374, 0.9991], ["Si", 0.4979, 0.9999, 0.9984], ["Si", 0.6638, 0.3329, 0.9995], ["Si", 0.8311, 0.6719, 0.0002], ["Si", 0.8308, 0.1676, 0.0004], ["C", 0.1649, 0.6666, 0.014], ["C", 0.3317, 0.9989, 0.013], ["C", 0.1667, 0.1683, 0.0149], ["C", 0.3332, 0.5039, 0.0141], ["C", 0.5003, 0.8361, 0.0134], ["C", 0.4998, 0.3351, 0.0145], ["C", 0.6668, 0.6711, 0.0145], ["C", 0.8327, 0.0029, 0.0144], ["C", 0.6637, 0.1669, 0.0135], ["C", 0.8305, 0.5017, 0.0133], ["C", 0.0009, 0.837, 0.0132], ["C", 0.9979, 0.3333, 0.0145], ["Si", 0.1665, 0.6668, 0.0568], ["Si", 0.3329, 0.9993, 0.0565], ["Si", 0.1666, 0.1666, 0.0573], ["Si", 0.3333, 0.501, 0.057], ["Si", 0.5002, 0.834, 0.0565], ["Si", 0.5002, 0.3336, 0.0571], ["Si", 0.6669, 0.6678, 0.0571], ["Si", 0.8332, 0.0005, 0.057], ["Si", 0.6658, 0.1664, 0.0568], ["Si", 0.8325, 0.5003, 0.0567], ["Si", 0.0005, 0.8341, 0.0566], ["Si", 0.9995, 0.3332, 0.0572], ["C", 0.1667, 0.5, 0.0712], ["C", 0.3333, 0.8333, 0.0712], ["C", 0.1667, 1.0, 0.0712], ["C", 0.3333, 0.3333, 0.0712], ["C", 0.5, 0.6667, 0.0712], ["C", 0.5, 0.1667, 0.0712], ["C", 0.6667, 0.5, 0.0712], ["C", 0.8333, 0.8333, 0.0712], ["C", 0.6667, 1.0, 0.0712], ["C", 0.8333, 0.3333, 0.0712], ["C", 0.0, 0.6667, 0.0712], ["C", 0.0, 0.1667, 0.0712], ["Si", 0.1667, 0.5, 0.1141], ["Si", 0.3333, 0.8333, 0.1141], ["Si", 0.1667, 1.0, 0.1141], ["Si", 0.3333, 0.3333, 0.1141], ["Si", 0.5, 0.6667, 0.1141], ["Si", 0.5, 0.1667, 0.1141], ["Si", 0.6667, 0.5, 0.1141], ["Si", 0.8333, 0.8333, 0.1141], ["Si", 0.6667, 1.0, 0.1141], ["Si", 0.8333, 0.3333, 0.1141], ["Si", 0.0, 0.6667, 0.1141], ["Si", 0.0, 0.1667, 0.1141], ["C", 0.1667, 0.6667, 0.1284], ["C", 0.3333, 0.0, 0.1284], ["C", 0.1667, 0.1667, 0.1284], ["C", 0.3333, 0.5, 0.1284], ["C", 0.5, 0.8333, 0.1284], ["C", 0.5, 0.3333, 0.1284], ["C", 0.6667, 0.6667, 0.1284], ["C", 0.8333, 0.0, 0.1284], ["C", 0.6667, 0.1667, 0.1284], ["C", 0.8333, 0.5, 0.1284], ["C", 0.0, 0.8333, 0.1284], ["C", 0.0, 0.3333, 0.1284], ["Si", 0.1667, 0.6667, 0.1712], ["Si", 0.3333, 0.0, 0.1712], ["Si", 0.1667, 0.1667, 0.1712], ["Si", 0.3333, 0.5, 0.1712], ["Si", 0.5, 0.8333, 0.1712], ["Si", 0.5, 0.3333, 0.1712], ["Si", 0.6667, 0.6667, 0.1712], ["Si", 0.8333, 0.0, 0.1712], ["Si", 0.6667, 0.1667, 0.1712], ["Si", 0.8333, 0.5, 0.1712], ["Si", 0.0, 0.8333, 0.1712], ["Si", 0.0, 0.3333, 0.1712], ["C", 1.0, 0.5, 0.1854], ["C", 0.1667, 0.8333, 0.1854], ["C", 0.0, 0.0, 0.1854], ["C", 0.1667, 0.3333, 0.1854], ["C", 0.3333, 0.6667, 0.1854], ["C", 0.3333, 0.1667, 0.1854], ["C", 0.5, 0.5, 0.1854], ["C", 0.6667, 0.8333, 0.1854], ["C", 0.5, 1.0, 0.1854], ["C", 0.6667, 0.3333, 0.1854], ["C", 0.8333, 0.6667, 0.1854], ["C", 0.8333, 0.1667, 0.1854], ["Si", 1.0, 0.5, 0.2283], ["Si", 0.1667, 0.8333, 0.2283], ["Si", 0.0, 0.0, 0.2283], ["Si", 0.1667, 0.3333, 0.2283], ["Si", 0.3333, 0.6667, 0.2283], ["Si", 0.3333, 0.1667, 0.2283], ["Si", 0.5, 0.5, 0.2283], ["Si", 0.6667, 0.8333, 0.2283], ["Si", 0.5, 1.0, 0.2283], ["Si", 0.6667, 0.3333, 0.2283], ["Si", 0.8333, 0.6667, 0.2283], ["Si", 0.8333, 0.1667, 0.2283], ["C", 0.1667, 0.6667, 0.2426], ["C", 0.3333, 0.0, 0.2426], ["C", 0.1667, 0.1667, 0.2426], ["C", 0.3333, 0.5, 0.2426], ["C", 0.5, 0.8333, 0.2426], ["C", 0.5, 0.3333, 0.2426], ["C", 0.6667, 0.6667, 0.2426], ["C", 0.8333, 0.0, 0.2426], ["C", 0.6667, 0.1667, 0.2426], ["C", 0.8333, 0.5, 0.2426], ["C", 0.0, 0.8333, 0.2426], ["C", 0.0, 0.3333, 0.2426], ["H", 0.1667, 0.6667, 0.2668], ["H", 0.3333, 0.0, 0.2668], ["H", 0.1667, 0.1667, 0.2668], ["H", 0.3333, 0.5, 0.2668], ["H", 0.5, 0.8333, 0.2668], ["H", 0.5, 0.3333, 0.2668], ["H", 0.6667, 0.6667, 0.2668], ["H", 0.8333, 0.0, 0.2668], ["H", 0.6667, 0.1667, 0.2668], ["H", 0.8333, 0.5, 0.2668], ["H", 0.0, 0.8333, 0.2668], ["H", 0.0, 0.3333, 0.2668], ["O", 0.7566, 0.6516, 0.7113], ["O", 0.9168, 0.0537, 0.9086], ["O", 0.5902, 0.8023, 0.7283], ["Zr", 0.9597, 0.8158, 0.6901], ["O", 0.356, 0.2997, 0.8469], ["O", 0.8518, 0.677, 0.6569], ["O", 0.1694, 0.169, 0.7653], ["O", 0.1616, 0.8134, 0.9608], ["O", 0.6011, 0.1363, 0.7818], ["O", 0.5591, 0.9604, 0.9039], ["O", 0.0217, 0.0733, 0.8185], ["Zr", 0.1008, 0.9388, 0.7522], ["O", 0.9245, 0.2518, 0.769], ["O", 0.039, 0.2167, 0.7153], ["Zr", 0.3536, 0.1573, 0.8812], ["O", 0.7086, 0.09, 0.7109], ["Sr", 0.4328, 0.9049, 0.7633], ["Zr", 0.0054, 0.4609, 0.8808], ["O", 0.3325, 0.1649, 0.6595], ["O", 0.4087, 0.7986, 0.8345], ["O", 0.9026, 0.7504, 0.8448], ["O", 0.6381, 0.3284, 0.7153], ["Zr", 0.8947, 0.5642, 0.8181], ["O", 0.2885, 0.2594, 0.9083], ["Zr", 0.3408, 0.0151, 0.6924], ["Zr", 0.5754, 0.4654, 0.6979], ["O", 0.6557, 0.6762, 0.7966], ["O", 0.211, 0.0109, 0.8499], ["O", 0.5312, 0.5088, 0.7449], ["Zr", 0.9809, 0.6479, 0.9378], ["O", 0.9872, 0.4968, 0.9632], ["O", 0.7236, 0.9311, 0.841], ["Zr", 0.793, 0.3014, 0.6848], ["O", 0.4041, 0.0948, 0.7357], ["O", 0.3384, 0.1767, 0.9637], ["Zr", 0.1053, 0.8221, 0.8741], ["O", 0.9607, 0.8001, 0.9074], ["O", 0.3302, 0.5017, 0.796], ["Zr", 0.7113, 0.7322, 0.7502], ["O", 0.8026, 0.4475, 0.7794], ["Sr", 0.7911, 0.1623, 0.8152], ["O", 0.8547, 0.5295, 0.8981], ["Zr", 0.9923, 0.4518, 0.7576], ["O", 0.1369, 0.6739, 0.9063], ["O", 0.2872, 0.9528, 0.9003], ["O", 0.537, 0.4789, 0.9009], ["Zr", 0.2956, 0.3846, 0.7512], ["O", 0.0922, 0.6029, 0.7924], ["O", 0.1642, 0.8432, 0.662], ["Zr", 0.5575, 0.8188, 0.8692], ["O", 0.006, 0.0024, 0.6592], ["O", 0.8317, 0.1747, 0.657], ["Zr", 0.8365, 0.874, 0.9316], ["O", 0.507, 0.5048, 0.9644], ["O", 0.6998, 0.7699, 0.8941], ["Zr", 0.5684, 0.2696, 0.7594], ["O", 0.066, 0.7696, 0.7241], ["O", 0.2306, 0.9713, 0.7882], ["O", 0.5013, 0.014, 0.6601], ["O", 0.3446, 0.3385, 0.7089], ["Zr", 0.2295, 0.1365, 0.8102], ["Zr", 0.3337, 0.4647, 0.886], ["Zr", 0.8576, 0.0835, 0.7382], ["O", 0.1984, 0.4996, 0.7426], ["O", 0.9672, 0.4715, 0.658], ["O", 0.9928, 0.0187, 0.9628], ["O", 0.6825, 0.4931, 0.8387], ["O", 0.4899, 0.6013, 0.8527], ["O", 0.3364, 0.6891, 0.9624], ["Zr", 0.5064, 0.4925, 0.8159], ["O", 0.1614, 0.3289, 0.9647], ["Sr", 0.1662, 0.613, 0.6923], ["Zr", 0.5546, 0.8734, 0.6882], ["O", 0.5142, 0.5085, 0.6586], ["O", 0.377, 0.7012, 0.66], ["Zr", 0.351, 0.8133, 0.9277], ["O", 0.9279, 0.4368, 0.7161], ["O", 0.6514, 0.3194, 0.9611], ["O", 0.8552, 0.2769, 0.9073], ["O", 0.1828, 0.4648, 0.8539], ["Zr", 0.1595, 0.1999, 0.6842], ["Zr", 0.7289, 0.6052, 0.8791], ["O", 0.8866, 0.3963, 0.8413], ["O", 0.1338, 0.4027, 0.9066], ["Zr", 0.8469, 0.879, 0.814], ["Zr", 0.2473, 0.6116, 0.8218], ["O", 0.9014, 0.9167, 0.7269], ["O", 0.6642, 0.3483, 0.6582], ["O", 0.1694, 0.3517, 0.6566], ["O", 0.8383, 0.6872, 0.9622], ["O", 0.679, 0.8461, 0.6583], ["O", 0.7748, 0.9491, 0.7761], ["O", 0.3904, 0.6744, 0.9002], ["O", 0.9215, 0.798, 0.7781], ["Zr", 0.007, 0.23, 0.9333], ["Zr", 0.6613, 0.1537, 0.9285], ["O", 0.5395, 0.2235, 0.9061], ["O", 0.0898, 0.6564, 0.8486], ["O", 0.6824, 0.8443, 0.9622], ["O", 0.1595, 0.0225, 0.7064], ["O", 0.3718, 0.856, 0.709], ["Zr", 0.4833, 0.3423, 0.9394], ["O", 0.4335, 0.3063, 0.7885], ["O", 0.4984, 0.9993, 0.9603], ["O", 0.8243, 0.1713, 0.9624]]}, "structure_after_r2scan": {"lattice_angstrom": [[9.228, 5.328, 0.0], [-9.228, 5.328, 0.0], [0.0, 0.0, 44.12]], "sites_fractional": [["Si", 0.9934, 0.4942, 0.6216], ["Si", 0.1653, 0.8333, 0.6226], ["Si", 0.9999, 0.0002, 0.6211], ["Si", 0.1683, 0.3399, 0.6201], ["Si", 0.3439, 0.6739, 0.6228], ["Si", 0.3336, 0.1669, 0.6218], ["Si", 0.5025, 0.5025, 0.6218], ["Si", 0.6711, 0.836, 0.6207], ["Si", 0.5013, 0.0042, 0.6212], ["Si", 0.6657, 0.3376, 0.6209], ["Si", 0.8356, 0.6682, 0.6199], ["Si", 0.8342, 0.1682, 0.6202], ["C", 0.1676, 0.6659, 0.6098], ["C", 0.3324, 0.9996, 0.6077], ["C", 0.1677, 0.1691, 0.6077], ["C", 0.3375, 0.5051, 0.6073], ["C", 0.5047, 0.8393, 0.6069], ["C", 0.4984, 0.3339, 0.6073], ["C", 0.6681, 0.6681, 0.6069], ["C", 0.8358, 0.002, 0.6066], ["C", 0.6665, 0.17, 0.607], ["C", 0.8326, 0.5009, 0.6062], ["C", 0.0026, 0.8356, 0.6067], ["C", 0.0002, 0.3341, 0.606], ["Si", 0.1668, 0.6663, 0.5652], ["Si", 0.3328, 0.9996, 0.5645], ["Si", 0.1668, 0.1669, 0.5644], ["Si", 0.3344, 0.5013, 0.5644], ["Si", 0.5007, 0.8344, 0.5642], ["Si", 0.4995, 0.3333, 0.5643], ["Si", 0.6665, 0.6666, 0.5642], ["Si", 0.8339, 0.0003, 0.564], ["Si", 0.6663, 0.1671, 0.5642], ["Si", 0.833, 0.4998, 0.5639], ["Si", 0.0008, 0.8339, 0.5641], ["Si", 0.9999, 0.3334, 0.5638], ["C", 0.1667, 0.5, 0.5499], ["C", 0.3333, 0.8333, 0.5499], ["C", 0.1667, 1.0, 0.5499], ["C", 0.3333, 0.3333, 0.5499], ["C", 0.5, 0.6667, 0.5499], ["C", 0.5, 0.1667, 0.5499], ["C", 0.6667, 0.5, 0.5499], ["C", 0.8333, 0.8333, 0.5499], ["C", 0.6667, 1.0, 0.5499], ["C", 0.8333, 0.3333, 0.5499], ["C", 0.0, 0.6667, 0.5499], ["C", 0.0, 0.1667, 0.5499], ["Si", 0.1667, 0.5, 0.507], ["Si", 0.3333, 0.8333, 0.507], ["Si", 0.1667, 1.0, 0.507], ["Si", 0.3333, 0.3333, 0.507], ["Si", 0.5, 0.6667, 0.507], ["Si", 0.5, 0.1667, 0.507], ["Si", 0.6667, 0.5, 0.507], ["Si", 0.8333, 0.8333, 0.507], ["Si", 0.6667, 1.0, 0.507], ["Si", 0.8333, 0.3333, 0.507], ["Si", 0.0, 0.6667, 0.507], ["Si", 0.0, 0.1667, 0.507], ["C", 0.1667, 0.6667, 0.4927], ["C", 0.3333, 0.0, 0.4927], ["C", 0.1667, 0.1667, 0.4927], ["C", 0.3333, 0.5, 0.4927], ["C", 0.5, 0.8333, 0.4927], ["C", 0.5, 0.3333, 0.4927], ["C", 0.6667, 0.6667, 0.4927], ["C", 0.8333, 0.0, 0.4927], ["C", 0.6667, 0.1667, 0.4927], ["C", 0.8333, 0.5, 0.4927], ["C", 0.0, 0.8333, 0.4927], ["C", 0.0, 0.3333, 0.4927], ["Si", 0.1667, 0.6667, 0.4499], ["Si", 0.3333, 0.0, 0.4499], ["Si", 0.1667, 0.1667, 0.4499], ["Si", 0.3333, 0.5, 0.4499], ["Si", 0.5, 0.8333, 0.4499], ["Si", 0.5, 0.3333, 0.4499], ["Si", 0.6667, 0.6667, 0.4499], ["Si", 0.8333, 0.0, 0.4499], ["Si", 0.6667, 0.1667, 0.4499], ["Si", 0.8333, 0.5, 0.4499], ["Si", 0.0, 0.8333, 0.4499], ["Si", 0.0, 0.3333, 0.4499], ["C", 1.0, 0.5, 0.4358], ["C", 0.1667, 0.8333, 0.4358], ["C", 0.0, 0.0, 0.4358], ["C", 0.1667, 0.3333, 0.4358], ["C", 0.3333, 0.6667, 0.4358], ["C", 0.3333, 0.1667, 0.4358], ["C", 0.5, 0.5, 0.4358], ["C", 0.6667, 0.8333, 0.4358], ["C", 0.5, 1.0, 0.4358], ["C", 0.6667, 0.3333, 0.4358], ["C", 0.8333, 0.6667, 0.4358], ["C", 0.8333, 0.1667, 0.4358], ["Si", 1.0, 0.5, 0.3929], ["Si", 0.1667, 0.8333, 0.3929], ["Si", 0.0, 0.0, 0.3929], ["Si", 0.1667, 0.3333, 0.3929], ["Si", 0.3333, 0.6667, 0.3929], ["Si", 0.3333, 0.1667, 0.3929], ["Si", 0.5, 0.5, 0.3929], ["Si", 0.6667, 0.8333, 0.3929], ["Si", 0.5, 1.0, 0.3929], ["Si", 0.6667, 0.3333, 0.3929], ["Si", 0.8333, 0.6667, 0.3929], ["Si", 0.8333, 0.1667, 0.3929], ["C", 0.1667, 0.6667, 0.3786], ["C", 0.3333, 0.0, 0.3786], ["C", 0.1667, 0.1667, 0.3786], ["C", 0.3333, 0.5, 0.3786], ["C", 0.5, 0.8333, 0.3786], ["C", 0.5, 0.3333, 0.3786], ["C", 0.6667, 0.6667, 0.3786], ["C", 0.8333, 0.0, 0.3786], ["C", 0.6667, 0.1667, 0.3786], ["C", 0.8333, 0.5, 0.3786], ["C", 0.0, 0.8333, 0.3786], ["C", 0.0, 0.3333, 0.3786], ["H", 0.1667, 0.6667, 0.3543], ["H", 0.3333, 0.0, 0.3543], ["H", 0.1667, 0.1667, 0.3543], ["H", 0.3333, 0.5, 0.3543], ["H", 0.5, 0.8333, 0.3543], ["H", 0.5, 0.3333, 0.3543], ["H", 0.6667, 0.6667, 0.3543], ["H", 0.8333, 0.0, 0.3543], ["H", 0.6667, 0.1667, 0.3543], ["H", 0.8333, 0.5, 0.3543], ["H", 0.0, 0.8333, 0.3543], ["H", 0.0, 0.3333, 0.3543], ["Si", 0.9975, 0.4942, 0.0009], ["Si", 0.165, 0.8275, 0.9988], ["Si", 0.9994, 0.0022, 0.9999], ["Si", 0.1665, 0.3306, 0.0011], ["Si", 0.3321, 0.6652, 0.9997], ["Si", 0.3302, 0.163, 0.0006], ["Si", 0.4989, 0.4988, 0.0007], ["Si", 0.6669, 0.8325, 0.9991], ["Si", 0.4971, 0.995, 0.9986], ["Si", 0.6634, 0.3281, 0.9996], ["Si", 0.8309, 0.6673, 0.0002], ["Si", 0.8304, 0.1632, 0.0007], ["C", 0.1644, 0.6627, 0.0142], ["C", 0.3312, 0.9952, 0.013], ["C", 0.1659, 0.1642, 0.015], ["C", 0.3327, 0.4996, 0.0141], ["C", 0.4999, 0.8318, 0.0135], ["C", 0.4991, 0.3308, 0.0144], ["C", 0.6656, 0.6661, 0.0141], ["C", 0.8318, 0.9985, 0.0145], ["C", 0.6632, 0.1627, 0.0136], ["C", 0.83, 0.4979, 0.0133], ["C", 0.0003, 0.8333, 0.0131], ["C", 0.9976, 0.3294, 0.0147], ["Si", 0.1664, 0.666, 0.0569], ["Si", 0.3328, 0.9986, 0.0565], ["Si", 0.1663, 0.1659, 0.0573], ["Si", 0.3333, 0.5002, 0.057], ["Si", 0.5002, 0.8333, 0.0566], ["Si", 0.5, 0.3329, 0.0571], ["Si", 0.6666, 0.6668, 0.057], ["Si", 0.833, 0.9997, 0.057], ["Si", 0.6656, 0.1656, 0.0568], ["Si", 0.8322, 0.4995, 0.0568], ["Si", 0.0004, 0.8336, 0.0566], ["Si", 0.9995, 0.3325, 0.0573], ["C", 0.1667, 0.5, 0.0712], ["C", 0.3333, 0.8333, 0.0712], ["C", 0.1667, 1.0, 0.0712], ["C", 0.3333, 0.3333, 0.0712], ["C", 0.5, 0.6667, 0.0712], ["C", 0.5, 0.1667, 0.0712], ["C", 0.6667, 0.5, 0.0712], ["C", 0.8333, 0.8333, 0.0712], ["C", 0.6667, 1.0, 0.0712], ["C", 0.8333, 0.3333, 0.0712], ["C", 0.0, 0.6667, 0.0712], ["C", 0.0, 0.1667, 0.0712], ["Si", 0.1667, 0.5, 0.1141], ["Si", 0.3333, 0.8333, 0.1141], ["Si", 0.1667, 1.0, 0.1141], ["Si", 0.3333, 0.3333, 0.1141], ["Si", 0.5, 0.6667, 0.1141], ["Si", 0.5, 0.1667, 0.1141], ["Si", 0.6667, 0.5, 0.1141], ["Si", 0.8333, 0.8333, 0.1141], ["Si", 0.6667, 1.0, 0.1141], ["Si", 0.8333, 0.3333, 0.1141], ["Si", 0.0, 0.6667, 0.1141], ["Si", 0.0, 0.1667, 0.1141], ["C", 0.1667, 0.6667, 0.1284], ["C", 0.3333, 0.0, 0.1284], ["C", 0.1667, 0.1667, 0.1284], ["C", 0.3333, 0.5, 0.1284], ["C", 0.5, 0.8333, 0.1284], ["C", 0.5, 0.3333, 0.1284], ["C", 0.6667, 0.6667, 0.1284], ["C", 0.8333, 0.0, 0.1284], ["C", 0.6667, 0.1667, 0.1284], ["C", 0.8333, 0.5, 0.1284], ["C", 0.0, 0.8333, 0.1284], ["C", 0.0, 0.3333, 0.1284], ["Si", 0.1667, 0.6667, 0.1712], ["Si", 0.3333, 0.0, 0.1712], ["Si", 0.1667, 0.1667, 0.1712], ["Si", 0.3333, 0.5, 0.1712], ["Si", 0.5, 0.8333, 0.1712], ["Si", 0.5, 0.3333, 0.1712], ["Si", 0.6667, 0.6667, 0.1712], ["Si", 0.8333, 0.0, 0.1712], ["Si", 0.6667, 0.1667, 0.1712], ["Si", 0.8333, 0.5, 0.1712], ["Si", 0.0, 0.8333, 0.1712], ["Si", 0.0, 0.3333, 0.1712], ["C", 1.0, 0.5, 0.1854], ["C", 0.1667, 0.8333, 0.1854], ["C", 0.0, 0.0, 0.1854], ["C", 0.1667, 0.3333, 0.1854], ["C", 0.3333, 0.6667, 0.1854], ["C", 0.3333, 0.1667, 0.1854], ["C", 0.5, 0.5, 0.1854], ["C", 0.6667, 0.8333, 0.1854], ["C", 0.5, 1.0, 0.1854], ["C", 0.6667, 0.3333, 0.1854], ["C", 0.8333, 0.6667, 0.1854], ["C", 0.8333, 0.1667, 0.1854], ["Si", 1.0, 0.5, 0.2283], ["Si", 0.1667, 0.8333, 0.2283], ["Si", 0.0, 0.0, 0.2283], ["Si", 0.1667, 0.3333, 0.2283], ["Si", 0.3333, 0.6667, 0.2283], ["Si", 0.3333, 0.1667, 0.2283], ["Si", 0.5, 0.5, 0.2283], ["Si", 0.6667, 0.8333, 0.2283], ["Si", 0.5, 1.0, 0.2283], ["Si", 0.6667, 0.3333, 0.2283], ["Si", 0.8333, 0.6667, 0.2283], ["Si", 0.8333, 0.1667, 0.2283], ["C", 0.1667, 0.6667, 0.2426], ["C", 0.3333, 0.0, 0.2426], ["C", 0.1667, 0.1667, 0.2426], ["C", 0.3333, 0.5, 0.2426], ["C", 0.5, 0.8333, 0.2426], ["C", 0.5, 0.3333, 0.2426], ["C", 0.6667, 0.6667, 0.2426], ["C", 0.8333, 0.0, 0.2426], ["C", 0.6667, 0.1667, 0.2426], ["C", 0.8333, 0.5, 0.2426], ["C", 0.0, 0.8333, 0.2426], ["C", 0.0, 0.3333, 0.2426], ["H", 0.1667, 0.6667, 0.2668], ["H", 0.3333, 0.0, 0.2668], ["H", 0.1667, 0.1667, 0.2668], ["H", 0.3333, 0.5, 0.2668], ["H", 0.5, 0.8333, 0.2668], ["H", 0.5, 0.3333, 0.2668], ["H", 0.6667, 0.6667, 0.2668], ["H", 0.8333, 0.0, 0.2668], ["H", 0.6667, 0.1667, 0.2668], ["H", 0.8333, 0.5, 0.2668], ["H", 0.0, 0.8333, 0.2668], ["H", 0.0, 0.3333, 0.2668], ["O", 0.7603, 0.6405, 0.7116], ["O", 0.9164, 0.0366, 0.9085], ["O", 0.6195, 0.8267, 0.7276], ["Zr", 0.9585, 0.8095, 0.6895], ["O", 0.3649, 0.2742, 0.8451], ["O", 0.848, 0.6739, 0.6565], ["O", 0.1756, 0.1606, 0.7659], ["O", 0.1594, 0.8059, 0.961], ["O", 0.5938, 0.099, 0.7799], ["O", 0.5591, 0.9458, 0.9038], ["O", 0.0229, 0.0532, 0.8187], ["Zr", 0.1057, 0.9352, 0.7512], ["O", 0.9125, 0.2234, 0.768], ["O", 0.0118, 0.1921, 0.7129], ["Zr", 0.3515, 0.1387, 0.8814], ["O", 0.6981, 0.0896, 0.7095], ["Sr", 0.4101, 0.8703, 0.7627], ["Zr", 0.0039, 0.4394, 0.8823], ["O", 0.3277, 0.1557, 0.6595], ["O", 0.4059, 0.7804, 0.8357], ["O", 0.903, 0.7269, 0.8448], ["O", 0.6331, 0.3204, 0.7163], ["Zr", 0.8925, 0.533, 0.8196], ["O", 0.2881, 0.2449, 0.9078], ["Zr", 0.3276, 0.9957, 0.6909], ["Zr", 0.5709, 0.4579, 0.6977], ["O", 0.6636, 0.6487, 0.7965], ["O", 0.2077, 0.9903, 0.8504], ["O", 0.5242, 0.524, 0.7416], ["Zr", 0.983, 0.6382, 0.9384], ["O", 0.9858, 0.4881, 0.9637], ["O", 0.7212, 0.9032, 0.8407], ["Zr", 0.7935, 0.2982, 0.685], ["O", 0.3867, 0.0691, 0.736], ["O", 0.3345, 0.1671, 0.9637], ["Zr", 0.1045, 0.8014, 0.8739], ["O", 0.9554, 0.7808, 0.9064], ["O", 0.3349, 0.4842, 0.7971], ["Zr", 0.7168, 0.7235, 0.7503], ["O", 0.8031, 0.4192, 0.7815], ["Sr", 0.7853, 0.1333, 0.8147], ["O", 0.8549, 0.5102, 0.8993], ["Zr", 0.9877, 0.4259, 0.7582], ["O", 0.137, 0.6585, 0.9072], ["O", 0.286, 0.9344, 0.9004], ["O", 0.5379, 0.464, 0.901], ["Zr", 0.3045, 0.379, 0.7523], ["O", 0.0922, 0.5726, 0.7939], ["O", 0.161, 0.8373, 0.661], ["Zr", 0.5573, 0.8012, 0.8696], ["O", 0.0033, 0.9965, 0.6588], ["O", 0.8272, 0.1706, 0.6568], ["Zr", 0.8333, 0.8584, 0.9319], ["O", 0.5039, 0.4936, 0.9638], ["O", 0.6973, 0.751, 0.8947], ["Zr", 0.5584, 0.2329, 0.7581], ["O", 0.0803, 0.7725, 0.7223], ["O", 0.2304, 0.9566, 0.7884], ["O", 0.4955, 0.0072, 0.6594], ["O", 0.34, 0.3252, 0.7096], ["Zr", 0.23, 0.1196, 0.8102], ["Zr", 0.3336, 0.453, 0.888], ["Zr", 0.8332, 0.0551, 0.737], ["O", 0.197, 0.4823, 0.7432], ["O", 0.9667, 0.4687, 0.6581], ["O", 0.991, 0.0122, 0.9626], ["O", 0.6833, 0.4703, 0.8408], ["O", 0.4833, 0.5813, 0.8528], ["O", 0.3349, 0.6793, 0.9628], ["Zr", 0.5122, 0.4717, 0.8172], ["O", 0.1608, 0.3221, 0.9648], ["Sr", 0.1668, 0.5959, 0.6923], ["Zr", 0.5555, 0.8744, 0.687], ["O", 0.5119, 0.5039, 0.6589], ["O", 0.3752, 0.6967, 0.6594], ["Zr", 0.3515, 0.8016, 0.9281], ["O", 0.928, 0.4312, 0.7171], ["O", 0.6512, 0.3111, 0.9613], ["O", 0.8536, 0.2565, 0.9076], ["O", 0.1813, 0.4397, 0.8552], ["Zr", 0.152, 0.1925, 0.6847], ["Zr", 0.734, 0.5893, 0.8803], ["O", 0.8842, 0.3671, 0.8427], ["O", 0.1328, 0.3863, 0.9082], ["Zr", 0.8514, 0.8569, 0.8139], ["Zr", 0.2502, 0.5883, 0.8233], ["O", 0.9045, 0.9066, 0.7269], ["O", 0.6629, 0.3432, 0.6586], ["O", 0.169, 0.3477, 0.657], ["O", 0.8396, 0.6805, 0.9621], ["O", 0.6777, 0.8435, 0.6577], ["O", 0.7739, 0.9264, 0.7772], ["O", 0.3897, 0.6596, 0.901], ["O", 0.9265, 0.7877, 0.7766], ["Zr", 0.0052, 0.2108, 0.9345], ["Zr", 0.6599, 0.1388, 0.9289], ["O", 0.5364, 0.2055, 0.9067], ["O", 0.0873, 0.6304, 0.8498], ["O", 0.6815, 0.8376, 0.9621], ["O", 0.1559, 0.0183, 0.7055], ["O", 0.37, 0.842, 0.7082], ["Zr", 0.483, 0.3293, 0.9397], ["O", 0.4444, 0.2994, 0.7858], ["O", 0.4975, 0.9905, 0.9605], ["O", 0.8241, 0.1631, 0.9628]]}, "definitions": "The barrier for holes is the channel's valence edge less the insulator's, and that for electrons is the insulator's conduction edge less the channel's. By our own rule, the glass's valence edge passes over one filled level for every 20 anions, which in oxides usually puts it 0.2 to 0.7 eV under the highest, and with nitrogen can put it further. Its conduction edge passes over up to as many empty levels that are spread over fewer than ten atoms.", "run_times": ["r²SCAN and HSE06 on the channel's crystal (8 atoms): 8 s on 16 vCPUs (Intel Xeon).", "melt, quench and vibrations of the glass with PET-MAD, 6 runs (99 atoms): 1,407 to 3,397 s each on 4 vCPUs (AMD EPYC).", "r²SCAN relaxation of the glass in the DFT code, 6 runs (99 atoms): 95 to 653 s each on 16 vCPUs (AMD EPYC, Intel Xeon).", "levels of the glass in the DFT code, once with HSE06 and twice with dielectric-dependent PBE0, 6 runs (99 atoms): 239 to 383 s each on 16 vCPUs (AMD EPYC, Intel Xeon).", "melt and quench of the insulator on the channel with PET-MAD, 10 runs (273 atoms): 1,132 to 1,866 s each on 16 vCPUs (AMD EPYC).", "r²SCAN relaxation of the stack in the DFT code, 10 runs (369 atoms): 222 to 398 s each on 16 vCPUs (AMD EPYC, Intel Xeon)."]}